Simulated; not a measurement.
{"formula": "ZrS2", "space_group": "P6_3mc", "property": "point defect", "of": {"defect": "interstitial S"}, "method": {"name": "r²SCAN+rVV10 supercell at one k-point, searched from several starting structures in PBEsol, corrected for its size, and set against HSE06's band edges", "program": "VASP 6.6.1, with our DFT code for the band edges and the permittivity, and pydefect 0.10.1 for the correction"}, "notes": ["Charges from +2 to −2 were calculated, in a supercell of 54 atoms whose images lie 11.0 Å apart. There, at one mean-value k-point, away from Γ, VASP relaxed 19 defect structures with PBEsol, and then, with r²SCAN+rVV10, the best at each charge that the defect held. A relaxation stops, often at its first step in the second functional, once it is predicted to gain under 4 meV more in the first or 8 meV in the second, and that gain is counted. One that runs out of steps may have up to 50 meV left. The size correction (after Kumagai and Oba) uses a static permittivity of 5 to 43 by axis.", "The remaining notes are on the crystal's structure and ground state.", "The gap in r²SCAN+rVV10 is typically 20 to 30% too narrow, by our tests."], "caution": "Some of these results are doubtful; see the notes after them.", "values": {"host_band_gap_eV": 1.78, "stable_charges": [2, 0, -2], "transition_levels": [{"charges": "+2/0", "above_valence_band_eV": 0.63, "below_conduction_band_eV": 1.16}, {"charges": "0/-2", "above_valence_band_eV": 1.69, "below_conduction_band_eV": 0.09}], "formation_energy_with_fermi_level_at_valence_band_top_eV": {"+2": 0.09, "+1": 1.15, "0": 1.34, "-1": 3.52, "-2": 4.72}, "formation_energy_with_fermi_level_in_mid_gap_eV": 1.34, "growth_for_these_energies": {"favours_the_defect": "most", "chemical_potentials_from_elements_at_0_K_eV": {"S": -0.38}, "in_equilibrium_with": ["solid ZrS₃ from the Materials Project"]}, "opposite_growth": {"chemical_potentials_from_elements_at_0_K_eV": {"S": -1.27}, "in_equilibrium_with": ["solid Zr₅S₈ (structure by analogy)"], "adds_to_formation_energy_eV": 0.89}, "capture_of_a_carrier": {"charge_before": 1, "captures": "hole", "zero_phonon_line_eV": 1.06, "relaxation_energy_eV": 0.84, "mean_phonon_energy_meV": 21, "huang_rhys_factor": 40.9, "classical_barrier_to_nonradiative_capture_eV": 0.01, "emission_peak_if_radiative_eV": null, "emission_width_at_300_K_eV": null}}, "structure": {"cell": {"a": 3.677, "c": 11.854}, "sites": [["Zr", "2b", "1/3", "2/3", 0], ["S", "2a", 0, 0, 0.1216], ["S", "2b", "1/3", "2/3", 0.3785]], "relaxed_in": "r²SCAN+rVV10", "starting_structure": "a calculated one from the Open Quantum Materials Database"}, "ground_state": {"method": "r²SCAN+rVV10", "program": "our DFT code", "energy_above_hull_meV_per_atom": 0, "magnetic_order": "none"}, "notes_on_the_results": {"notes": ["Aligned by the mean electrostatic potential, HSE06's valence-band top lies 0.31 eV below r²SCAN+rVV10's, and its conduction-band bottom 0.19 eV above r²SCAN+rVV10's, whose gap is 1.29 eV with the supercell's settings. Unless it is said below, a deep level stays put while those edges move, so its depth changes by that edge's shift.", "The level (+2/0) takes more than one electron at once (negative U), and there the charge +1 lies 0.44 eV higher. The level (0/−2) takes more than one electron at once (negative U), and there the charge −1 lies 0.49 eV higher.", "At a charge of −2, it has 3 Zr at 2.56 Å and 3 S at 2.66 to 2.69 Å. At a charge of 0, it has 1 S at 2.08 Å, and one S atom has moved 1.1 Å away from it. At a charge of +2, it has 2 S at 2.07 to 2.10 Å.", "From its element at 0 K, whatever else that would form, it costs 0.38 eV less.", "At a charge of +1 the defect can capture a hole from the valence-band top, which frees 1.06 eV. The atoms then move, by 5.8 amu^½ Å in mass-weighted distance, and give 0.84 eV to phonons, so the emission peaks at 0.22 eV. Of that relaxation, 0.29 eV is the correction for the cell's size, mostly for the ions' polarisation beyond it. The motion and its forces are only those within the cell. By the forces that set off that motion, the phonons' mean energy is 21 meV, and so the Huang–Rhys factor is 41. That makes the band 0.31 eV wide at half its height in the cold, and 0.50 eV at 300 K. The two states' parabolas cross 0.01 eV up, which is the classical barrier to capture without light. Any error in HSE06's gap passes into these energies. This capture is at the level (+2/+1), 1.06 eV above the valence-band top and 0.72 eV below the conduction-band bottom. That isn't among the levels above, since the state at a charge of +1 misses being stable by 0.44 eV where it comes nearest. In that state, with one unpaired electron and 57% of the atoms' spin on two S, it has 1 S at 2.02 Å. Stiff modes rule the phonons' mean energy, so the Huang–Rhys factor is a lower bound. By these energies so much of what the capture frees goes to phonons that it would hardly give light, so its peak and width are only for information. In our tests in GaN, this method's emission peaks were 0.15 to 0.9 eV too low.", "At a charge of +2 and 0 at least one starting structure didn't settle, or rearranged the whole cell, and is left out. That near the conduction-band bottom, and at so high a charge, (0/−2) may not lie in the gap at all, given the error of the correction for the cell's size. Not every starting structure settled in the search for a distortion that traps a hole at a charge of −2, so a lower state at a charge of −1 may have been missed.", "The level (0/−2) lies inside r²SCAN's own conduction band, and would leave the gap if it moved with that edge to HSE06's. Each charge's spin was chosen at a k-point that splits degenerate levels, and in PBEsol unless another came close there, so a higher one may be the true one. Only its likeliest places were calculated, so a lower one may have been missed. Only the nearest neighbours are listed, so longer bonds may be left out."], "on_the_method": {"known_error": "This sort of defect wasn't checked systematically, but donors' levels deeper than 0.1 eV were 0.4 eV from measured ones on average, and anion vacancies' 0.6 eV; formation energies were 0.5 eV off for Schottky and Frenkel pairs, nearly all in halides, and a like calculation of neutral oxygen vacancies was 0.8 eV off."}}, "run_times": {"this_property": ["Our DFT code, r²SCAN single point, 2 runs (6 atoms): 6 s (72 k-points) and 8 s (400 k-points) on 4 vCPUs (AMD EPYC).", "Our DFT code, r²SCAN single point with band energies, 4 runs (6 atoms): from 6 s (72 k-points, bands at 24 k-points) to 9 s (72 k-points, bands at 64 k-points) on 4 vCPUs (AMD EPYC), summing to 30 s.", "Our DFT code, HSE06 single point with band energies (6 atoms, 192 k-points, bands at 1 k-point): 22 s on 16 vCPUs (AMD EPYC).", "Our DFT code, r²SCAN DFPT Γ-point phonons, permittivity and Born charges with their ground state (6 atoms, 192 k-points, 576-point k-mesh for the density and further k-points of its own for the field's response): 22 s on 16 vCPUs (AMD EPYC).", "pydefect, finite-size charge corrections, 19 runs: 2 to 3 s each on 4 vCPUs (AMD EPYC), summing to 51 s.", "Its runs, timed or not, include those on the perfect crystal, and any on an element, but not those behind its hull of competing phases."]}}